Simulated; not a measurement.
{"material": "amorphous MgO on GaSb", "family": "amorphous insulators on silicon, germanium and other cubic channels", "design": {"channel": "GaSb", "host": "Mg", "guest": null, "share": 0.3, "nitrogen": 0}, "what": "one periodic stack of amorphous MgO and GaSb(001), with two interfaces", "formula": "Ga48Mg99O111Sb40", "method": "A stack is periodic, with two abrupt interfaces on GaSb(001), and has no native oxide, interlayer, hydrogen or fixed charge. Both of the channel's faces end in Ga. The insulator has just enough extra anions to take the electrons of the faces' cut bonds. The insulator was melted and quenched between the faces by the learned potential PET-MAD, with every mass set to 25 u, under restraints that keep the channel whole, its back bonds free of anions, the anions apart and the film unpolarised. Then r²SCAN relaxed it for up to about eight steps at one k-point, with the channel's inner planes held, and lined up the two sides by the potentials at their atoms. The insulator's edges are medians over 6 cells of the glass alone, which PET-MAD quenched and r²SCAN relaxed. They are from PBE0 with 1/ε∞ of exact exchange, in one snapshot of PET-MAD's zero-point and 300 K vibrations. The channel's edges are HSE06's at r²SCAN's lattice, with the valence edge raised as spin–orbit coupling raises r²SCAN's. The code is our DFT code, but for the channel's lattice and spin–orbit shift and the glass's ε∞, which are VASP's.", "check_against_measurements": {"summary": "This method failed its check, against internal photoemission from one group on 12 channels and photoemission from seven groups on silicon. Between channels, a change in the insulator's conduction edge over the channel's valence edge was 0.68 eV off (root mean square), where 0.5 was allowed and predicting no change gives 0.70. A change of insulator was 0.69 eV off for electrons, against 0.64, and 0.87 for holes, against 0.92. Without silica, both were about twice as far off as predicting no change. Against internal photoemission, the conduction edges of insulators other than silica lay 0.5 eV too low on silicon, on average, and 0.5 eV too high on germanium. Barriers for holes were 0.7 eV too high on average, and Al₂O₃'s and HfO₂'s on silicon 0.9 to 2.3 eV too high. Nine of the alloy channels weren't compared, SiGe among them. The channel's gap, which the barrier for electrons subtracts, is unchecked, as are the density, the permittivity and the bonds.", "properties": {}}, "caveats": ["The potential feels no long-range field, and it sets where the ions near the interface end up, and so the interface's dipole. Melting eight pairs again in r²SCAN moved their mean barriers by up to 0.7 eV, and the standard errors leave that out.", "A stack has a gap if r²SCAN gives it over 0.3 eV at its one k-point. The others are averaged in, and the mean is unsound if they are the majority.", "By our own rule, a cell is partly crystallised if its cations' strongest Bragg peak is over half a perfect crystal's. Glassy ones have 0.15 to 0.4 of it, and some lie between.", "The hybrid's gaps of these glasses can miss those of real films by about 2 eV either way. Silica's is 9.9 eV against a measured 8.9 (Afanas'ev and Stesmans, 2000)."], "this_stack": {"electron_barrier_ev": 1.859, "hole_barrier_ev": 3.285, "r2scan_gap_at_one_k_point_ev": 0.986}, "mean_of_all_stacks": {"electron_barrier_ev": 1.693, "hole_barrier_ev": 3.451, "percent_with_a_gap": 100.0}, "partly_crystallised": false, "strongest_bragg_peak_of_the_cations": 0.162, "mean_atom_of_the_channel_faces": {"bonds_to_insulator_anions": 2.0, "bonds_to_insulator_cations": 0.438, "bonds_along_the_face": 0.0, "share_with_under_four_bonds": 0.0}, "largest_force_left_ev_angstrom": 0.064, "quench_ps": 14.7, "structure_from_learned_potential": {"lattice_angstrom": [[12.272, 0.0, 0.0], [0.0, 12.272, 0.0], [0.0, 0.0, 34.384]], "sites_fractional": [["Ga", 0.0259, 0.0045, 0.4395], ["Ga", 0.1871, 0.231, 0.4483], ["Ga", 0.9847, 0.5127, 0.4417], ["Ga", 0.276, 0.8222, 0.4617], ["Ga", 0.4873, 0.0121, 0.4469], ["Ga", 0.8027, 0.2947, 0.4339], ["Ga", 0.5401, 0.5144, 0.4497], ["Ga", 0.6916, 0.746, 0.4577], ["Sb", 0.1168, 0.3846, 0.3996], ["Sb", 0.3623, 0.1429, 0.4054], ["Sb", 0.15, 0.8766, 0.3991], ["Sb", 0.3709, 0.6309, 0.4154], ["Sb", 0.635, 0.385, 0.3978], ["Sb", 0.883, 0.1221, 0.3989], ["Sb", 0.613, 0.8809, 0.404], ["Sb", 0.8577, 0.6494, 0.405], ["Ga", 0.0015, 0.2515, 0.3552], ["Ga", 0.261, 0.0105, 0.3557], ["Ga", 0.0011, 0.7511, 0.3586], ["Ga", 0.2576, 0.5056, 0.3594], ["Ga", 0.4995, 0.2532, 0.3578], ["Ga", 0.7485, 0.9986, 0.3576], ["Ga", 0.4951, 0.7467, 0.3598], ["Ga", 0.7597, 0.5135, 0.3559], ["Sb", 0.125, 0.125, 0.3123], ["Sb", 0.375, 0.375, 0.3123], ["Sb", 0.125, 0.625, 0.3123], ["Sb", 0.375, 0.875, 0.3123], ["Sb", 0.625, 0.125, 0.3123], ["Sb", 0.875, 0.375, 0.3123], ["Sb", 0.625, 0.625, 0.3123], ["Sb", 0.875, 0.875, 0.3123], ["Ga", 0.0, 0.0, 0.2677], ["Ga", 0.25, 0.25, 0.2677], ["Ga", 0.0, 0.5, 0.2677], ["Ga", 0.25, 0.75, 0.2677], ["Ga", 0.5, 0.0, 0.2677], ["Ga", 0.75, 0.25, 0.2677], ["Ga", 0.5, 0.5, 0.2677], ["Ga", 0.75, 0.75, 0.2677], ["Sb", 0.125, 0.375, 0.2231], ["Sb", 0.375, 0.125, 0.2231], ["Sb", 0.125, 0.875, 0.2231], ["Sb", 0.375, 0.625, 0.2231], ["Sb", 0.625, 0.375, 0.2231], ["Sb", 0.875, 0.125, 0.2231], ["Sb", 0.625, 0.875, 0.2231], ["Sb", 0.875, 0.625, 0.2231], ["Ga", 0.0, 0.25, 0.1785], ["Ga", 0.25, 0.0, 0.1785], ["Ga", 0.0, 0.75, 0.1785], ["Ga", 0.25, 0.5, 0.1785], ["Ga", 0.5, 0.25, 0.1785], ["Ga", 0.75, 0.0, 0.1785], ["Ga", 0.5, 0.75, 0.1785], ["Ga", 0.75, 0.5, 0.1785], ["Sb", 0.125, 0.125, 0.1338], ["Sb", 0.375, 0.375, 0.1338], ["Sb", 0.125, 0.625, 0.1338], ["Sb", 0.375, 0.875, 0.1338], ["Sb", 0.625, 0.125, 0.1338], ["Sb", 0.875, 0.375, 0.1338], ["Sb", 0.625, 0.625, 0.1338], ["Sb", 0.875, 0.875, 0.1338], ["Ga", 0.9953, 0.0094, 0.0891], ["Ga", 0.2509, 0.2459, 0.0873], ["Ga", 0.0064, 0.4957, 0.089], ["Ga", 0.2517, 0.7457, 0.0892], ["Ga", 0.5098, 0.9933, 0.0901], ["Ga", 0.7534, 0.2463, 0.0861], ["Ga", 0.5007, 0.5043, 0.0894], ["Ga", 0.7521, 0.7434, 0.0884], ["Sb", 0.1242, 0.3727, 0.0405], ["Sb", 0.3935, 0.1233, 0.0456], ["Sb", 0.1294, 0.8836, 0.0495], ["Sb", 0.3731, 0.6187, 0.0422], ["Sb", 0.632, 0.3882, 0.0438], ["Sb", 0.8811, 0.1265, 0.0365], ["Sb", 0.6233, 0.8633, 0.0437], ["Sb", 0.8891, 0.6236, 0.0434], ["Ga", 0.9833, 0.2825, 0.9865], ["Ga", 0.2749, 0.9813, 0.0054], ["Ga", 0.0003, 0.7749, 0.0035], ["Ga", 0.2806, 0.4666, 0.996], ["Ga", 0.4941, 0.2771, 0.0012], ["Ga", 0.7844, 0.9529, 0.0015], ["Ga", 0.4634, 0.7681, 0.9961], ["Ga", 0.777, 0.4914, 0.9969], ["O", 0.9701, 0.2611, 0.5364], ["Mg", 0.4482, 0.4478, 0.5447], ["O", 0.6016, 0.0692, 0.8257], ["Mg", 0.17, 0.6154, 0.5242], ["O", 0.7602, 0.3932, 0.889], ["O", 0.9384, 0.7465, 0.5347], ["Mg", 0.3216, 0.5255, 0.9012], ["O", 0.8897, 0.8585, 0.9786], ["O", 0.6756, 0.6281, 0.8775], ["O", 0.8516, 0.3642, 0.9687], ["O", 0.0569, 0.0018, 0.5526], ["O", 0.9652, 0.0075, 0.9121], ["O", 0.1421, 0.1288, 0.8644], ["O", 0.3395, 0.458, 0.7685], ["Mg", 0.5963, 0.263, 0.7156], ["O", 0.8766, 0.8955, 0.7614], ["O", 0.7, 0.988, 0.9593], ["O", 0.7161, 0.824, 0.5013], ["O", 0.3886, 0.9323, 0.7431], ["Mg", 0.5912, 0.5928, 0.9276], ["O", 0.8053, 0.4781, 0.5368], ["Mg", 0.7632, 0.9548, 0.7237], ["Mg", 0.2123, 0.9647, 0.6438], ["O", 0.1865, 0.778, 0.5027], ["O", 0.3203, 0.5428, 0.5288], ["Mg", 0.2659, 0.4275, 0.8298], ["Mg", 0.1769, 0.41, 0.7504], ["O", 0.7207, 0.2154, 0.6773], ["Mg", 0.0084, 0.5192, 0.7932], ["O", 0.6119, 0.4777, 0.816], ["Mg", 0.1104, 0.0854, 0.7362], ["Mg", 0.0965, 0.543, 0.6035], ["Mg", 0.6002, 0.8749, 0.9356], ["Mg", 0.3916, 0.7097, 0.8328], ["O", 0.6265, 0.5514, 0.6579], ["Mg", 0.3872, 0.3013, 0.7725], ["Mg", 0.7991, 0.9931, 0.9103], ["O", 0.7767, 0.757, 0.818], ["O", 0.7583, 0.366, 0.6146], ["O", 0.1044, 0.9246, 0.7494], ["O", 0.5785, 0.2481, 0.9564], ["O", 0.0237, 0.1332, 0.7842], ["Mg", 0.6648, 0.3569, 0.784], ["O", 0.8762, 0.9813, 0.6824], ["O", 0.8505, 0.4877, 0.8004], ["Mg", 0.6864, 0.6841, 0.6847], ["Mg", 0.0829, 0.2473, 0.8189], ["O", 0.1768, 0.6994, 0.5826], ["O", 0.8626, 0.0307, 0.83], ["Mg", 0.4645, 0.5198, 0.8036], ["Mg", 0.027, 0.7572, 0.4857], ["Mg", 0.2498, 0.3413, 0.6062], ["Mg", 0.1568, 0.7545, 0.6395], ["O", 0.7972, 0.7417, 0.6493], ["O", 0.7342, 0.6518, 0.7421], ["Mg", 0.7348, 0.2847, 0.9308], ["O", 0.5131, 0.9062, 0.5643], ["Mg", 0.9925, 0.9703, 0.7933], ["Mg", 0.7121, 0.1226, 0.5113], ["Mg", 0.3303, 0.324, 0.6953], ["O", 0.2575, 0.4966, 0.6132], ["O", 0.1937, 0.4017, 0.6941], ["Mg", 0.8601, 0.8842, 0.5125], ["Mg", 0.2211, 0.9941, 0.8467], ["O", 0.0731, 0.8858, 0.6559], ["Mg", 0.5358, 0.9157, 0.7147], ["Mg", 0.6862, 0.3869, 0.566], ["O", 0.7163, 0.8534, 0.8972], ["O", 0.5534, 0.0907, 0.4885], ["O", 0.9037, 0.3906, 0.4577], ["Mg", 0.9217, 0.6475, 0.6624], ["Mg", 0.178, 0.797, 0.8651], ["Mg", 0.1419, 0.8517, 0.5568], ["O", 0.7401, 0.2584, 0.4811], ["Mg", 0.2702, 0.232, 0.8709], ["O", 0.0068, 0.4959, 0.9125], ["O", 0.6572, 0.9474, 0.6766], ["Mg", 0.656, 0.8419, 0.5568], ["Mg", 0.4385, 0.9847, 0.5248], ["O", 0.1223, 0.3981, 0.8039], ["O", 0.5415, 0.2505, 0.7738], ["O", 0.5047, 0.992, 0.9156], ["O", 0.4394, 0.6935, 0.6102], ["Mg", 0.8686, 0.7339, 0.7614], ["Mg", 0.5195, 0.4975, 0.694], ["O", 0.3071, 0.2484, 0.6471], ["O", 0.232, 0.0405, 0.6952], ["O", 0.2915, 0.2251, 0.7374], ["Mg", 0.3187, 0.6154, 0.5838], ["O", 0.5249, 0.1003, 0.7147], ["Mg", 0.1391, 0.7934, 0.7853], ["O", 0.2272, 0.3831, 0.8845], ["O", 0.4946, 0.4717, 0.9116], ["O", 0.2282, 0.6861, 0.8992], ["O", 0.5579, 0.2687, 0.8706], ["Mg", 0.1012, 0.3515, 0.5312], ["Mg", 0.1078, 0.6088, 0.9282], ["O", 0.1257, 0.1036, 0.6237], ["O", 0.9688, 0.8989, 0.4706], ["O", 0.4075, 0.318, 0.5752], ["O", 0.0936, 0.123, 0.4679], ["O", 0.0829, 0.2471, 0.9465], ["Mg", 0.3646, 0.0849, 0.7235], ["Mg", 0.688, 0.1813, 0.853], ["O", 0.3869, 0.9186, 0.4754], ["O", 0.233, 0.321, 0.4909], ["O", 0.0871, 0.7582, 0.9587], ["Mg", 0.4734, 0.1843, 0.8307], ["Mg", 0.8376, 0.734, 0.5906], ["Mg", 0.307, 0.2465, 0.5358], ["Mg", 0.1156, 0.063, 0.9217], ["O", 0.9351, 0.7385, 0.8942], ["Mg", 0.8577, 0.1504, 0.7898], ["O", 0.7665, 0.105, 0.7469], ["O", 0.4861, 0.3458, 0.6844], ["Mg", 0.0737, 0.3579, 0.8999], ["O", 0.9527, 0.7229, 0.7123], ["Mg", 0.2503, 0.8761, 0.7175], ["O", 0.546, 0.7549, 0.7022], ["Mg", 0.2402, 0.7983, 0.9404], ["Mg", 0.3428, 0.6205, 0.7464], ["O", 0.6899, 0.6935, 0.5725], ["O", 0.4648, 0.6657, 0.7807], ["O", 0.7404, 0.142, 0.9048], ["O", 0.7666, 0.2624, 0.8127], ["O", 0.6816, 0.4058, 0.7277], ["Mg", 0.3215, 0.454, 0.4808], ["Mg", 0.6841, 0.5887, 0.5306], ["Mg", 0.963, 0.1108, 0.8665], ["Mg", 0.6117, 0.0899, 0.7678], ["Mg", 0.5779, 0.2714, 0.4894], ["O", 0.2749, 0.8185, 0.8201], ["O", 0.2155, 0.717, 0.7409], ["Mg", 0.9979, 0.0427, 0.6508], ["Mg", 0.8585, 0.3473, 0.5101], ["O", 0.2991, 0.8229, 0.6616], ["O", 0.8442, 0.0463, 0.5222], ["O", 0.009, 0.6835, 0.7947], ["O", 0.3649, 0.1079, 0.5464], ["O", 0.2388, 0.5322, 0.9523], ["Mg", 0.0351, 0.4362, 0.6823], ["Mg", 0.8521, 0.3651, 0.8421], ["O", 0.5799, 0.5028, 0.5634], ["O", 0.6392, 0.9075, 0.7611], ["Mg", 0.8899, 0.4513, 0.6172], ["Mg", 0.7778, 0.898, 0.6445], ["Mg", 0.9407, 0.5807, 0.5416], ["Mg", 0.6065, 0.1019, 0.9355], ["Mg", 0.5963, 0.7376, 0.7575], ["O", 0.8708, 0.4886, 0.6783], ["Mg", 0.4585, 0.2782, 0.6332], ["O", 0.5059, 0.8278, 0.8385], ["O", 0.2211, 0.9274, 0.9015], ["O", 0.75, 0.571, 0.9509], ["Mg", 0.2476, 0.5306, 0.6674], ["O", 0.0684, 0.878, 0.8331], ["Mg", 0.1753, 0.1808, 0.6697], ["Mg", 0.8553, 0.1448, 0.6992], ["Mg", 0.4223, 0.7175, 0.6682], ["Mg", 0.5035, 0.1733, 0.5686], ["Mg", 0.4661, 0.309, 0.9172], ["Mg", 0.6476, 0.7722, 0.8547], ["Mg", 0.6096, 0.0921, 0.6666], ["O", 0.3525, 0.1896, 0.9159], ["Mg", 0.9865, 0.8773, 0.7077], ["O", 0.2295, 0.0672, 0.964], ["O", 0.6301, 0.6132, 0.4759], ["O", 0.0467, 0.598, 0.48], ["Mg", 0.8977, 0.016, 0.5751], ["Mg", 0.0828, 0.6436, 0.7225], ["O", 0.381, 0.5782, 0.6929], ["O", 0.479, 0.405, 0.4866], ["O", 0.1758, 0.2504, 0.567], ["Mg", 0.9415, 0.7657, 0.8391], ["O", 0.3445, 0.2806, 0.825], ["Mg", 0.7882, 0.7078, 0.9107], ["O", 0.3486, 0.8651, 0.9778], ["Mg", 0.981, 0.8531, 0.9284], ["Mg", 0.5858, 0.6139, 0.6054], ["O", 0.3633, 0.3391, 0.9803], ["O", 0.0793, 0.4992, 0.548], ["Mg", 0.0225, 0.2312, 0.5969], ["Mg", 0.724, 0.4144, 0.6689], ["Mg", 0.2007, 0.0752, 0.5735], ["Mg", 0.5115, 0.9756, 0.8592], ["O", 0.0334, 0.3804, 0.6252], ["O", 0.9339, 0.6004, 0.6028], ["Mg", 0.3493, 0.0267, 0.9234], ["Mg", 0.3965, 0.8487, 0.5975], ["Mg", 0.9956, 0.1115, 0.5151], ["Mg", 0.8124, 0.5061, 0.7368], ["Mg", 0.7348, 0.5861, 0.8217], ["O", 0.8914, 0.1322, 0.6138], ["O", 0.9746, 0.2753, 0.8602], ["O", 0.3604, 0.5551, 0.8449], ["O", 0.1043, 0.6106, 0.6631], ["O", 0.0385, 0.4959, 0.7378], ["O", 0.7974, 0.8966, 0.5862], ["O", 0.6309, 0.2428, 0.5438], ["Mg", 0.8583, 0.4754, 0.9224], ["Mg", 0.2505, 0.2317, 0.9582], ["O", 0.3756, 0.0369, 0.8354], ["Mg", 0.7612, 0.9228, 0.8021], ["O", 0.5705, 0.1696, 0.6196], ["Mg", 0.746, 0.2102, 0.6205], ["Mg", 0.398, 0.9062, 0.7984], ["O", 0.0227, 0.1574, 0.695], ["O", 0.5392, 0.733, 0.9514], ["Mg", 0.6064, 0.4266, 0.8702], ["O", 0.2578, 0.9267, 0.5886]]}, "structure_after_r2scan": {"lattice_angstrom": [[12.272, 0.0, 0.0], [0.0, 12.272, 0.0], [0.0, 0.0, 34.384]], "sites_fractional": [["Ga", 0.02, 0.998, 0.439], ["Ga", 0.179, 0.2246, 0.4488], ["Ga", 0.9841, 0.5051, 0.4416], ["Ga", 0.2714, 0.8095, 0.4614], ["Ga", 0.4799, 0.0042, 0.4462], ["Ga", 0.7954, 0.2929, 0.4347], ["Ga", 0.5288, 0.5078, 0.4501], ["Ga", 0.6812, 0.7387, 0.4581], ["Sb", 0.1127, 0.3778, 0.3991], ["Sb", 0.3577, 0.1396, 0.406], ["Sb", 0.1473, 0.8732, 0.3991], ["Sb", 0.3686, 0.6284, 0.4144], ["Sb", 0.6308, 0.3855, 0.3977], ["Sb", 0.8777, 0.1208, 0.3996], ["Sb", 0.6098, 0.8769, 0.4041], ["Sb", 0.855, 0.645, 0.4061], ["Ga", 0.997, 0.2465, 0.3548], ["Ga", 0.2583, 0.0077, 0.3558], ["Ga", 0.9985, 0.749, 0.3595], ["Ga", 0.2541, 0.5025, 0.3598], ["Ga", 0.4969, 0.251, 0.3584], ["Ga", 0.746, 0.9961, 0.3578], ["Ga", 0.493, 0.7445, 0.3595], ["Ga", 0.7584, 0.5127, 0.3559], ["Sb", 0.125, 0.125, 0.3123], ["Sb", 0.375, 0.375, 0.3123], ["Sb", 0.125, 0.625, 0.3123], ["Sb", 0.375, 0.875, 0.3123], ["Sb", 0.625, 0.125, 0.3123], ["Sb", 0.875, 0.375, 0.3123], ["Sb", 0.625, 0.625, 0.3123], ["Sb", 0.875, 0.875, 0.3123], ["Ga", 0.0, 0.0, 0.2677], ["Ga", 0.25, 0.25, 0.2677], ["Ga", 0.0, 0.5, 0.2677], ["Ga", 0.25, 0.75, 0.2677], ["Ga", 0.5, 0.0, 0.2677], ["Ga", 0.75, 0.25, 0.2677], ["Ga", 0.5, 0.5, 0.2677], ["Ga", 0.75, 0.75, 0.2677], ["Sb", 0.125, 0.375, 0.2231], ["Sb", 0.375, 0.125, 0.2231], ["Sb", 0.125, 0.875, 0.2231], ["Sb", 0.375, 0.625, 0.2231], ["Sb", 0.625, 0.375, 0.2231], ["Sb", 0.875, 0.125, 0.2231], ["Sb", 0.625, 0.875, 0.2231], ["Sb", 0.875, 0.625, 0.2231], ["Ga", 0.0, 0.25, 0.1785], ["Ga", 0.25, 0.0, 0.1785], ["Ga", 0.0, 0.75, 0.1785], ["Ga", 0.25, 0.5, 0.1785], ["Ga", 0.5, 0.25, 0.1785], ["Ga", 0.75, 0.0, 0.1785], ["Ga", 0.5, 0.75, 0.1785], ["Ga", 0.75, 0.5, 0.1785], ["Sb", 0.125, 0.125, 0.1338], ["Sb", 0.375, 0.375, 0.1338], ["Sb", 0.125, 0.625, 0.1338], ["Sb", 0.375, 0.875, 0.1338], ["Sb", 0.625, 0.125, 0.1338], ["Sb", 0.875, 0.375, 0.1338], ["Sb", 0.625, 0.625, 0.1338], ["Sb", 0.875, 0.875, 0.1338], ["Ga", 0.9944, 0.01, 0.0888], ["Ga", 0.2496, 0.2454, 0.087], ["Ga", 0.006, 0.4957, 0.0891], ["Ga", 0.2519, 0.744, 0.0896], ["Ga", 0.5099, 0.9933, 0.09], ["Ga", 0.7524, 0.2455, 0.086], ["Ga", 0.5007, 0.5042, 0.0893], ["Ga", 0.7516, 0.742, 0.088], ["Sb", 0.1187, 0.3688, 0.0408], ["Sb", 0.3885, 0.1185, 0.0454], ["Sb", 0.1253, 0.8784, 0.0503], ["Sb", 0.3687, 0.6144, 0.0424], ["Sb", 0.6267, 0.3836, 0.0437], ["Sb", 0.8756, 0.1228, 0.036], ["Sb", 0.6183, 0.8594, 0.0437], ["Sb", 0.8849, 0.6185, 0.0431], ["Ga", 0.9759, 0.2782, 0.9874], ["Ga", 0.2676, 0.976, 0.006], ["Ga", 0.995, 0.7707, 0.0043], ["Ga", 0.2738, 0.4611, 0.9966], ["Ga", 0.4863, 0.2722, 0.0016], ["Ga", 0.778, 0.9486, 0.0012], ["Ga", 0.4566, 0.7642, 0.9968], ["Ga", 0.7708, 0.4853, 0.9974], ["O", 0.9567, 0.2518, 0.5367], ["Mg", 0.4337, 0.4392, 0.545], ["O", 0.5929, 0.0585, 0.8269], ["Mg", 0.1553, 0.6076, 0.5247], ["O", 0.7502, 0.3873, 0.8901], ["O", 0.9282, 0.7314, 0.5298], ["Mg", 0.313, 0.5151, 0.9021], ["O", 0.8833, 0.8528, 0.9803], ["O", 0.6609, 0.6167, 0.8788], ["O", 0.8437, 0.3594, 0.9697], ["O", 0.0448, 0.993, 0.5526], ["O", 0.9557, 0.9981, 0.9125], ["O", 0.1328, 0.1196, 0.8648], ["O", 0.3264, 0.4496, 0.7687], ["Mg", 0.5811, 0.2533, 0.7173], ["O", 0.8576, 0.8853, 0.7631], ["O", 0.6934, 0.9792, 0.9588], ["O", 0.7049, 0.8168, 0.5016], ["O", 0.3716, 0.924, 0.7437], ["Mg", 0.579, 0.5835, 0.9292], ["O", 0.7881, 0.4701, 0.5375], ["Mg", 0.7463, 0.9452, 0.7252], ["Mg", 0.195, 0.9562, 0.6453], ["O", 0.1803, 0.7737, 0.503], ["O", 0.3058, 0.5338, 0.5296], ["Mg", 0.2526, 0.419, 0.8308], ["Mg", 0.1634, 0.3971, 0.7506], ["O", 0.7048, 0.2066, 0.6782], ["Mg", 0.9944, 0.5081, 0.7934], ["O", 0.5976, 0.4688, 0.8167], ["Mg", 0.0907, 0.0752, 0.7373], ["Mg", 0.0785, 0.5316, 0.6041], ["Mg", 0.5907, 0.8685, 0.9362], ["Mg", 0.3723, 0.7021, 0.8346], ["O", 0.6099, 0.5425, 0.6586], ["Mg", 0.3737, 0.2931, 0.7736], ["Mg", 0.7884, 0.9851, 0.9071], ["O", 0.7592, 0.7446, 0.8187], ["O", 0.7409, 0.3565, 0.6156], ["O", 0.0858, 0.9142, 0.7504], ["O", 0.5705, 0.2413, 0.9572], ["O", 0.0072, 0.1215, 0.7865], ["Mg", 0.6509, 0.3462, 0.7856], ["O", 0.8602, 0.974, 0.6842], ["O", 0.8365, 0.478, 0.8015], ["Mg", 0.668, 0.675, 0.6858], ["Mg", 0.0708, 0.2373, 0.8199], ["O", 0.1607, 0.6915, 0.5827], ["O", 0.8454, 0.0204, 0.8329], ["Mg", 0.4507, 0.5131, 0.8042], ["Mg", 0.0234, 0.7472, 0.483], ["Mg", 0.2407, 0.331, 0.6064], ["Mg", 0.1384, 0.7465, 0.6398], ["O", 0.7803, 0.7336, 0.6517], ["O", 0.7169, 0.6426, 0.7425], ["Mg", 0.727, 0.2787, 0.9318], ["O", 0.5007, 0.8988, 0.5635], ["Mg", 0.9749, 0.9577, 0.7948], ["Mg", 0.7021, 0.1149, 0.5108], ["Mg", 0.3173, 0.3155, 0.6957], ["O", 0.2402, 0.4866, 0.6135], ["O", 0.1774, 0.3884, 0.6938], ["Mg", 0.8526, 0.8717, 0.5106], ["Mg", 0.2161, 0.9872, 0.8466], ["O", 0.0542, 0.8781, 0.6561], ["Mg", 0.5181, 0.9065, 0.715], ["Mg", 0.6705, 0.3785, 0.5668], ["O", 0.7025, 0.8445, 0.8968], ["O", 0.5447, 0.0823, 0.4879], ["O", 0.8972, 0.387, 0.4588], ["Mg", 0.9049, 0.6374, 0.6645], ["Mg", 0.1624, 0.7929, 0.8661], ["Mg", 0.1335, 0.8451, 0.5563], ["O", 0.73, 0.2528, 0.481], ["Mg", 0.2594, 0.2247, 0.8722], ["O", 0.9992, 0.4886, 0.9151], ["O", 0.6412, 0.9385, 0.6777], ["Mg", 0.6448, 0.8358, 0.5566], ["Mg", 0.4284, 0.978, 0.5234], ["O", 0.1098, 0.3874, 0.8046], ["O", 0.5273, 0.2395, 0.7754], ["O", 0.4953, 0.9866, 0.9167], ["O", 0.4219, 0.6869, 0.6108], ["Mg", 0.8518, 0.7236, 0.7625], ["Mg", 0.5002, 0.4908, 0.6937], ["O", 0.2951, 0.2382, 0.6477], ["O", 0.2131, 0.0333, 0.6967], ["O", 0.2773, 0.2189, 0.7384], ["Mg", 0.3015, 0.6068, 0.5847], ["O", 0.5078, 0.0923, 0.7153], ["Mg", 0.1211, 0.783, 0.7866], ["O", 0.2164, 0.3754, 0.8859], ["O", 0.4833, 0.4624, 0.9132], ["O", 0.2177, 0.6814, 0.8991], ["O", 0.5472, 0.2608, 0.8713], ["Mg", 0.0869, 0.3442, 0.5319], ["Mg", 0.101, 0.6018, 0.9295], ["O", 0.1095, 0.0975, 0.6249], ["O", 0.9623, 0.8904, 0.4691], ["O", 0.3938, 0.309, 0.5755], ["O", 0.0853, 0.1167, 0.4679], ["O", 0.0747, 0.2436, 0.9479], ["Mg", 0.3475, 0.0769, 0.7241], ["Mg", 0.6764, 0.1723, 0.8543], ["O", 0.3815, 0.9086, 0.474], ["O", 0.221, 0.3143, 0.4916], ["O", 0.0789, 0.7531, 0.9591], ["Mg", 0.463, 0.177, 0.8311], ["Mg", 0.8149, 0.7236, 0.5947], ["Mg", 0.2932, 0.2375, 0.5361], ["Mg", 0.1077, 0.0502, 0.9215], ["O", 0.9181, 0.7279, 0.8958], ["Mg", 0.8409, 0.1389, 0.7917], ["O", 0.7494, 0.0951, 0.7487], ["O", 0.4735, 0.3378, 0.685], ["Mg", 0.063, 0.3507, 0.9011], ["O", 0.9373, 0.713, 0.7138], ["Mg", 0.2326, 0.8666, 0.7191], ["O", 0.527, 0.7453, 0.7028], ["Mg", 0.2323, 0.7919, 0.9409], ["Mg", 0.3267, 0.6125, 0.7471], ["O", 0.6723, 0.6865, 0.5732], ["O", 0.4476, 0.6596, 0.7818], ["O", 0.732, 0.1363, 0.9058], ["O", 0.7541, 0.2537, 0.8142], ["O", 0.668, 0.3937, 0.7293], ["Mg", 0.3071, 0.4482, 0.4811], ["Mg", 0.6676, 0.5813, 0.5315], ["Mg", 0.9539, 0.1018, 0.867], ["Mg", 0.5947, 0.078, 0.7687], ["Mg", 0.5669, 0.2642, 0.4892], ["O", 0.2589, 0.8162, 0.8211], ["O", 0.1985, 0.7071, 0.7426], ["Mg", 0.981, 0.0364, 0.6519], ["Mg", 0.8467, 0.3415, 0.5109], ["O", 0.2781, 0.8139, 0.6638], ["O", 0.8329, 0.0346, 0.5216], ["O", 0.9923, 0.6713, 0.7958], ["O", 0.353, 0.0994, 0.5457], ["O", 0.2339, 0.5304, 0.9535], ["Mg", 0.0174, 0.4221, 0.6833], ["Mg", 0.8407, 0.3557, 0.8431], ["O", 0.5643, 0.4948, 0.5642], ["O", 0.6198, 0.8983, 0.7622], ["Mg", 0.8714, 0.4428, 0.6194], ["Mg", 0.7634, 0.8908, 0.6461], ["Mg", 0.9203, 0.5738, 0.5447], ["Mg", 0.5997, 0.0948, 0.9367], ["Mg", 0.5794, 0.7289, 0.758], ["O", 0.8538, 0.4783, 0.6794], ["Mg", 0.4465, 0.2679, 0.6339], ["O", 0.4894, 0.8177, 0.8407], ["O", 0.2125, 0.9216, 0.9019], ["O", 0.7401, 0.5649, 0.952], ["Mg", 0.2281, 0.5202, 0.6678], ["O", 0.0482, 0.8641, 0.8343], ["Mg", 0.1595, 0.1749, 0.6711], ["Mg", 0.8379, 0.1365, 0.7012], ["Mg", 0.4019, 0.7104, 0.6689], ["Mg", 0.491, 0.1653, 0.5685], ["Mg", 0.4566, 0.2998, 0.918], ["Mg", 0.6309, 0.7598, 0.8557], ["Mg", 0.594, 0.0835, 0.6677], ["O", 0.3416, 0.182, 0.9171], ["Mg", 0.9694, 0.8673, 0.7084], ["O", 0.2187, 0.0605, 0.965], ["O", 0.6184, 0.6071, 0.4762], ["O", 0.0643, 0.5918, 0.4744], ["Mg", 0.8844, 0.0055, 0.575], ["Mg", 0.0671, 0.6331, 0.7233], ["O", 0.3615, 0.5694, 0.6931], ["O", 0.4666, 0.3992, 0.4862], ["O", 0.1627, 0.2428, 0.5675], ["Mg", 0.9248, 0.7521, 0.8404], ["O", 0.3326, 0.2729, 0.8262], ["Mg", 0.7718, 0.6991, 0.912], ["O", 0.3418, 0.8604, 0.9781], ["Mg", 0.9672, 0.8433, 0.9291], ["Mg", 0.5681, 0.6061, 0.6062], ["O", 0.3548, 0.3329, 0.981], ["O", 0.059, 0.4929, 0.5474], ["Mg", 0.0075, 0.2231, 0.5976], ["Mg", 0.7058, 0.4023, 0.6704], ["Mg", 0.1855, 0.0677, 0.5749], ["Mg", 0.5002, 0.9671, 0.8601], ["O", 0.0146, 0.3726, 0.6256], ["O", 0.9142, 0.5926, 0.6041], ["Mg", 0.3405, 0.02, 0.9249], ["Mg", 0.3843, 0.8421, 0.5963], ["Mg", 0.9838, 0.1026, 0.5149], ["Mg", 0.7943, 0.4967, 0.7378], ["Mg", 0.7208, 0.5757, 0.8228], ["O", 0.876, 0.1226, 0.6137], ["O", 0.9641, 0.267, 0.8616], ["O", 0.3473, 0.546, 0.8459], ["O", 0.0865, 0.6015, 0.6633], ["O", 0.0255, 0.4844, 0.7382], ["O", 0.7851, 0.8859, 0.5878], ["O", 0.6176, 0.2352, 0.5434], ["Mg", 0.8493, 0.4713, 0.9228], ["Mg", 0.2401, 0.2252, 0.9592], ["O", 0.3676, 0.0296, 0.8349], ["Mg", 0.7426, 0.9129, 0.8039], ["O", 0.5569, 0.1594, 0.6198], ["Mg", 0.732, 0.2006, 0.6215], ["Mg", 0.3869, 0.8962, 0.7987], ["O", 0.0046, 0.1518, 0.6964], ["O", 0.5312, 0.7264, 0.9523], ["Mg", 0.5951, 0.4196, 0.8714], ["O", 0.2448, 0.92, 0.59]]}, "definitions": "The barrier for holes is the channel's valence edge less the insulator's, and that for electrons is the insulator's conduction edge less the channel's. By our own rule, the glass's valence edge passes over one filled level for every 20 anions, which in oxides usually puts it 0.2 to 0.7 eV under the highest, and with nitrogen can put it further. Its conduction edge passes over up to as many empty levels that are spread over fewer than ten atoms.", "run_times": ["r²SCAN and HSE06 on the channel's crystal in our DFT code (8 atoms): 64 s on 16 vCPUs (AMD EPYC).", "melt, quench and vibrations of the glass with PET-MAD, 6 runs (132 atoms): 2,167 to 2,276 s each on 4 vCPUs (AMD EPYC).", "r²SCAN relaxation of the glass in our DFT code, 6 runs (132 atoms): 111 to 925 s each on 16 vCPUs (AMD EPYC, Intel Xeon).", "levels of the glass in our DFT code, once with HSE06 and twice with dielectric-dependent PBE0, 6 runs (132 atoms): 323 to 548 s each on 16 vCPUs (AMD EPYC).", "melt and quench of the insulator on the channel with PET-MAD, 10 runs (298 atoms): 864 to 1,946 s each on 16 vCPUs (AMD EPYC, Intel Xeon).", "r²SCAN relaxation of the stack in our DFT code, 10 runs (298 atoms): 398 to 759 s each on 16 vCPUs (AMD EPYC, Intel Xeon)."]}